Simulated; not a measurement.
{"formula": "Mn(OH)2", "space_group": "P-3m1", "property": "Bader charges", "method": {"name": "r²SCAN+U+rVV10 (U = 1.7 eV on Mn), with Bader's analysis of the density", "program": "our DFT code", "known_error": "In our tests on over 100 crystals, our DFT code's and VASP's mean charges of an element differed by 0.01 e in the median, and by about 0.3 e at most, in perchlorates, where our DFT code's match a calculation with all the electrons."}, "notes": ["A Bader charge is not an oxidation state: in a salt it's usually smaller, and in an alloy it also counts how the atoms share the space.", "Our own script averages the atoms' charges, and gives any maximum of the density on a bond between two like atoms of a non-metal or metalloid to those atoms.", "The remaining notes are on the crystal's structure and ground state.", "In our tests on oxides of divalent Mn or Ni, the gap in r²SCAN with a U was mostly too narrow, by up to 1.8 eV.", "r²SCAN+U+rVV10 can choose the wrong magnetic order, or give one to a crystal that really has none."], "structure": {"cell": {"a": 3.316, "c": 4.593}, "sites": [["Mn", "1a", 0, 0, 0], ["O", "2d", "1/3", "2/3", 0.2344], ["H", "2d", "1/3", "2/3", 0.4444]], "relaxed_in": "r²SCAN+U+rVV10 (U = 1.7 eV on Mn)", "starting_structure": "a calculated one from the Materials Project"}, "values": {"mean_charges_e": {"Mn": 1.56, "O": -1.35, "H": 0.57}, "mean_basin_volumes_Å3": {"Mn": 10.2, "O": 14.6, "H": 2.1}}, "ground_state": {"method": "r²SCAN+U+rVV10", "program": "our DFT code", "energy_above_hull_meV_per_atom": 0, "magnetic_order": "antiferromagnetic"}, "run_times": {"this_property": ["Our DFT code, r²SCAN+U+rVV10 single point with Bader charges (20 atoms, 288 k-points, spin-polarised): 25 s on 16 vCPUs (AMD EPYC)."]}}